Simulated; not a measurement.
{"formula": "YScAgGa", "space_group": "F-43m", "property": "relaxed structure and formation energy", "method": {"name": "r²SCAN", "program": "dft", "known_error": "On alloys and other crystals with few anions or none in our tests, it missed measured formation enthalpies by 0.05 eV per atom and volumes by 1.5% on average. Its competing phases and elements may have used any of our builds. Put on one zero, their energies agreed within 0.13 meV per atom in nine of ten, but about one magnetic run in fifty ended in another state."}, "notes": ["A learned potential took the relaxation's first steps, and DFT finished it. No distortion of lower symmetry was looked for, except any that an order of spins or orbitals brings, so the crystal may be unstable against one.", "The hull is built from a list of measured and predicted phases of these elements, in the same method. Most of those were relaxed by a learned potential and then loosely by DFT, which in a few left the potential's cell as it was.", "In our tests the cohesive energies of 22 transition metals missed by 0.4 eV per atom on average, and a compound carries its elements' errors in proportion.", "The states at the Fermi level are averaged over about 0.1 eV.", "Our list of phases has no other structure of this formula, so none was compared."], "structure": {"cell": {"a": 7.001}, "sites": [["Y", "4a", 0, 0, 0], ["Sc", "4b", 0.5, 0.5, 0.5], ["Ag", "4c", 0.25, 0.25, 0.25], ["Ga", "4d", 0.75, 0.75, 0.75]], "relaxed_in": "r²SCAN", "before_relaxation": {"source": "a calculated one from the Alexandria database", "space_group": "F-43m", "cell": {"a": 7.038}, "sites": [["Y", "4a", 0, 0, 0], ["Sc", "4b", 0.5, 0.5, 0.5], ["Ag", "4c", 0.25, 0.25, 0.25], ["Ga", "4d", 0.75, 0.75, 0.75]]}}, "values": {"formation_energy_eV_per_atom": -0.491, "energy_above_hull_meV_per_atom": 50, "cohesive_energy_eV_per_atom": 3.95, "band_gap_eV": 0.0, "states_at_fermi_level_per_eV_per_atom": 0.58, "unenhanced_sommerfeld_coefficient_mJ_per_K2_per_mol_of_atoms": 1.36, "density_g_per_cm3": 6.03, "volume_Å3_per_atom": 21.45, "magnetic_order": "none", "dimensions_of_bonding": 3, "is_polar": false, "nearest_neighbours_Å": {"Sc–Ag": 3.03, "Y–Ag": 3.03, "Y–Ga": 3.03}, "neighbours": {"Y": "4 Ag at 3.03 Å, 4 Ga at 3.03 Å and 6 Sc at 3.50 Å", "Sc": "4 Ag at 3.03 Å, 4 Ga at 3.03 Å and 6 Y at 3.50 Å", "Ag": "4 Y at 3.03 Å, 4 Sc at 3.03 Å and 6 Ga at 3.50 Å", "Ga": "4 Y at 3.03 Å, 4 Sc at 3.03 Å and 6 Ag at 3.50 Å"}, "lowest_mixture_of_other_formulas": [{"formula": "Y2Sc3Ga4", "space_group": "P2_1/c", "share_of_atoms": 0.562, "formation_energy_eV_per_atom": -0.721, "structure_is_from": "Alexandria"}, {"formula": "YAg", "space_group": "Pm-3m", "share_of_atoms": 0.25, "formation_energy_eV_per_atom": -0.323, "structure_is_from": "the Materials Project"}, {"formula": "ScAg2", "space_group": "I4/mmm", "share_of_atoms": 0.188, "formation_energy_eV_per_atom": -0.292, "structure_is_from": "the Materials Project"}], "energy_above_that_mixture_meV_per_atom": 50}, "notes_on_the_results": {"notes": ["The formation energy is relative to hcp Y (ferromagnetic in r²SCAN, unlike the real metal; the moments lower that metal by about 40 meV per Y atom), hcp Sc (ferromagnetic in r²SCAN, unlike the real metal; the moments lower that metal by about 40 meV per Sc atom), fcc Ag and α-Ga.", "No lower state came from starting with parallel or opposed spins."]}, "run_times": {"relaxation_and_ground_state": ["The learned potential PET-MAD, first guess at the structure, which DFT may not use (4 atoms): 10 s on 4 vCPUs (AMD EPYC).", "r²SCAN single point, 9 runs: from 5 s (4 atoms, 7×7×7 k-mesh, light settings) to 18 s (8 atoms, 256 k-points, spin-polarised, light settings) on 4 vCPUs (AMD EPYC), summing to 75 s.", "r²SCAN relaxation, 2 runs (4 atoms, 4 steps): 7 s (432 k-points) and 17 s (14×14×14 k-mesh) on 4 vCPUs (AMD EPYC).", "r²SCAN single point with band energies (4 atoms, 8×8×8 k-mesh, bands at 96 k-points): 8 s on 4 vCPUs (AMD EPYC).", "Together these used 7.8 vCPU-minutes."]}}